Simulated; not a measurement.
{"what": "Modifying a surface, as before an etch: added HCl, on bare InP(110)", "coverage": "9 HCl molecules in the cell, which is 6.1 per nm², or 3/2 for each (1×1) cell of the unreconstructed face", "series": "The coverage changes, through 1, 3, 6, 9 and 12 in the cell.", "method": "Plane-wave PAW DFT in our DFT code, with a smooth cutoff centred on 570 eV, a Γ-centred 3×3 mesh, a dipole correction, and Gaussian smearing of 0.02 eV, extrapolated to zero. Slabs and gases were relaxed in r²SCAN+rVV10. RPBE, rev-vdW-DF2 and HSE06 are single points on the r²SCAN+rVV10 structures and lattice, and of those only rev-vdW-DF2 has dispersion. The cell keeps the untreated lattice, so a modified layer can be strained. Energies have no zero-point, thermal or spin–orbit terms, and none is a barrier. Each slab's energy had a search for lower electronic states, spin-polarised ones included (a lighter one in HSE06). Each gas is the lowest of a few shapes, in each functional's own lowest spin, which needn't be the measured ground state.", "starting_surface": "In₃₀P₃₀, over 147.0 Å². The slab was cut from the bulk crystal, with 5 atomic layers and a bare, relaxed back. The lowest 2 are held.", "search": "Basin hopping with short anneals, on the learned potentials PET-MAD-XS and PET-MAD-S (1.6), which have no spin, tried 19,265 structures, with the added atoms on the surface, in its bonds and beneath it. From the lowest, 400 more were tried on another learned potential. In at least one round the lowest there didn't count, as part of its layer had come off or stood too high. The lowest structures on like materials, at a neighbouring coverage (after a further search) and with other added elements were also tried here, first on a learned potential. The structure shown was missed by this coverage's own search, and made from the lowest with another element in the added one's place. The surface's own atoms could move, but none was added or lost. A structure didn't count if a molecule had come off (but for a hydride that hydrogen bonds hold), if two like added atoms had bonded, if one lay among the held atoms, or if it stood over 6 Å above the starting top. DFT calculated 21 of them and relaxed 15, with PET-MAD-S choosing the optimiser's steps. The lowest in this cell needn't be the real surface's form, nor one that it can reach.", "known_errors": "This kind's check against measurements passed for structures, and missed for energies and levels. In r²SCAN+rVV10, 25 bond lengths of adatoms on metals, Si and Ge were off by a mean 1.3% (0.03 Å), and the commonest site was right in all 30 layers, though for I on Ni(100) the lowest structure was a rebuilt one, and not the measured overlayer. It overbound H, O, Cl and I on metals by a mean 12% of the bond to the free atom (0.41 eV in 14 cases, against a mark of 8%), and by 28% in the four with a halogen. On those 14, rev-vdW-DF2 erred by 12% and RPBE by 5%. They take the lowest calculated coverage, which can be below the measured one. In r²SCAN+rVV10, eight changes of a work function, ionisation energy or electron affinity were off by a mean 38% (0.51 eV, against a mark of 25%), and 11 of 12 measured signs were right. The largest error was 87% (2.6 eV), for O on diamond, where the search found a rebuilt layer that the real surface needn't have. No binding energy was checked on a semiconductor. Against nine measured enthalpies of reactions among main-group gases, the bare electronic energies were off by a mean 2% (0.16 eV) in r²SCAN+rVV10, 8% in RPBE, 5% in rev-vdW-DF2 and 2% in HSE06. Against four of tungsten's fluorides, which also lack spin–orbit coupling, r²SCAN+rVV10 overbound by a mean 7% (0.9 eV). Removal energies haven't been checked against measurements, and aren't etch rates. They can jump by several eV between coverages, with how well the hole heals. Of about 1,600 whose remaining atoms another calculation also reached, a fifth were over 10% lower with the rest in its lowest known form. RPBE's removal energies can be far below the others'. In one test each on Si, TiN and HfO₂, relaxing the slabs in RPBE at its own volume raised them by 1, 5 and 19% (up to 0.65 eV), which closed under a fifth of that difference. A second search, twice as hard and from another seed, ended over 0.05 eV a cell above or below the first in 3 of 78 plain overlayers, and in 33 of 76 rebuilt layers. Those 33 differed by a median 3% of the mean reaction energy (0.04 eV), and four by over 10%. On the same structures and one k-point, VASP differed from our DFT code by a mean 0.7% in both 173 reaction energies (0.01 eV) and 100 removal energies (0.03 eV). Lower structures can still have been missed. A rebuilt layer's shift of levels depends on the structure that its search ended in, which all the methods share. In 76 such layers a second search moved it by a mean 22% (0.24 eV) in r²SCAN+rVV10, and by up to 2 eV, with a change of sign. It moved 78 plain overlayers' shifts by a mean 4%, and seven of those by 0.05 to 0.5 eV.", "lowest_structure_in_r²SCAN+rVV10": "Back bonds broken in the cell: 3. Added atoms that lie beneath a neighbour: 2. Atoms other than H, N, O, S and halogens that lie over 1.2 Å from the starting places that they best match: 1 In (up to 3.8 Å; 1 lifted by over 1.5 Å, and at most 3.6) and 1 P (up to 2.6 Å; 1 lifted by over 1.5 Å, and at most 2.3). Still whole: 0 of the 9 HCl.", "reaction_energies_eV (negative is downhill)": [{"reaction": "HCl(g) → HCl(surface, split or whole)", "mean_from_the_starting_surface": {"r²SCAN+rVV10": -1.33, "RPBE": -0.8, "rev-vdW-DF2": -1.17, "HSE06": -1.08}, "methods_on_its_sign": "they agree", "mean_from_6_to_9_in_the_cell": {"r²SCAN+rVV10": -0.54, "RPBE": -0.17, "rev-vdW-DF2": -0.48, "HSE06": -0.31}}], "taking_off_an_atom": {"about": "The energy to take one atom of the surface into the gas, alone or with ligands from within 5 Å. PET-MAD-S ranked up to 12 unlike atoms that have enough within that reach, mostly with only their own and the nearest others, and DFT relaxed what the easiest of those left behind. That had no further search, so each value is an upper bound on its reaction's energy in this cell. A lone atom was taken from a modified site. Bonds and moves are net changes, since a like atom can drop into the hole. Only these products were tried.", "from_this_surface": [{"leaves_as": "InCl₃(g)", "its_unpaired_electrons_in_r²SCAN+rVV10": 0, "energy_eV": {"r²SCAN+rVV10": 1.89, "RPBE": 0.63, "rev-vdW-DF2": 1.63, "HSE06": 1.2}, "methods_on_the_sign": "they agree", "bonds_cut": {"In–P": 1}, "its_ligands": "It had 3 of its 3 ligands already.", "atoms_tried": 6, "largest_move_of_the_rest_Å": 0.56}, {"leaves_as": "PCl₃(g)", "its_unpaired_electrons_in_r²SCAN+rVV10": 0, "energy_eV": {"r²SCAN+rVV10": 4.81, "RPBE": 2.3, "rev-vdW-DF2": 3.61, "HSE06": 3.89}, "methods_on_the_sign": "they agree", "bonds_cut": {"In–Cl": 3, "In–P": 3, "P–H": 1}, "net_bonds_gained_by_the_rest": {"In–H": 2}, "its_ligands": "It had none of its 3 ligands, and took 3 from other atoms.", "atoms_tried": 6, "largest_move_of_the_rest_Å": 4.86}], "from_the_starting_surface": [{"leaves_as": "In(g)", "its_unpaired_electrons_in_r²SCAN+rVV10": 1, "energy_eV": {"r²SCAN+rVV10": 5.54, "RPBE": 4.17, "rev-vdW-DF2": 4.62, "HSE06": 5.3}, "methods_on_the_sign": "they agree", "bonds_cut": {"In–P": 3}, "net_bonds_gained_by_the_rest": {"P–P": 2, "In–P": -2}, "atoms_tried": 2, "largest_move_of_the_rest_Å": 1.55, "with_the_rest_in_its_lowest_known_form": {"about": "Another calculation reached a lower structure of the remaining atoms, by taking InO off the surface with added O (1 in the cell). Getting there from this one may take several hops, which weren't calculated.", "energy_eV": {"r²SCAN+rVV10": 5.02, "RPBE": 3.9, "rev-vdW-DF2": 4.41, "HSE06": 4.75}}}]}, "the_modified_layer": {"about": "All in r²SCAN+rVV10, as means over each group. For the surface's own atoms, two numbers are the values before and after the modification. Bonds are judged by distance. A back bond joins two of the starting surface's atoms, other than H and terminal groups, and counts as broken once it's 25% longer or another atom has gone into it. ICOHP (more negative for a stronger covalent bond, and not a bond energy) and the bond order ICOBI come from our DFT code's own, still provisional projection, and compare only between bonds of the same elements. Bader's charges are left out where their basins are in doubt. Löwdin's depend on the projection, and show only trends.", "added_atoms": [{"atoms": "7 Cl, bonded to 1 In", "height_over_those_Å": 1.45, "Bader_charge_e": -0.61, "Löwdin_charge_e": -0.34, "Cl–In": {"length_Å": 2.365, "range_Å": [2.33, 2.43], "ICOHP_eV": -5.41, "ICOBI": 0.81}}, {"atoms": "1 Cl, bonded to 2 In, with at least one of those over 0.6 Å above it", "height_over_those_Å": 0.4, "Bader_charge_e": -0.66, "Löwdin_charge_e": -0.3, "Cl–In": {"length_Å": 2.645, "range_Å": [2.48, 2.82], "ICOHP_eV": -3.07, "ICOBI": 0.44}}, {"atoms": "1 Cl, bonded to 1 In, with at least one of those over 0.6 Å above it", "height_over_those_Å": -1.99, "Bader_charge_e": -0.68, "Löwdin_charge_e": -0.42, "Cl–In": {"length_Å": 2.428, "ICOHP_eV": -4.56, "ICOBI": 0.64}}, {"atoms": "9 H, bonded to 1 P", "height_over_those_Å": 0.89, "Bader_charge_e": -0.44, "Löwdin_charge_e": 0.09, "H–P": {"length_Å": 1.41, "ICOHP_eV": -6.59, "ICOBI": 0.95}}], "lowest_and_highest_added_atom_over_the_starting_top_Å": [-1.32, 4.69], "mean_distance_to_the_nearest_like_added_atom_Å": {"Cl": 3.92, "H": 3.01}, "the_surface's_atoms": [{"atoms": "5 In, bonded to 1 Cl of the added atoms", "rise_Å": 0.33, "Bader_charge_e": [0.88, 1.16], "change_of_Löwdin_charge_e": 0.08, "back_bonds_an_atom": {"before": 3.2, "kept": 3.0, "broken": 0.2}, "kept_back_bonds": {"to": "P", "length_Å": [2.522, 2.538], "ICOHP_eV": [-4.78, -4.46], "ICOBI": [0.879, 0.764]}}, {"atoms": "1 In, bonded to 2 Cl of the added atoms", "rise_Å": 0.83, "Bader_charge_e": [0.87, 1.28], "change_of_Löwdin_charge_e": 0.1, "back_bonds_an_atom": {"before": 3.0, "kept": 3.0}, "kept_back_bonds": {"to": "P", "length_Å": [2.512, 2.606], "ICOHP_eV": [-4.89, -4.1], "ICOBI": [0.911, 0.703]}}, {"atoms": "1 lifted In, bonded to 3 Cl of the added atoms", "rise_Å": 3.64, "Bader_charge_e": [0.87, 1.53], "change_of_Löwdin_charge_e": 0.36, "back_bonds_an_atom": {"before": 3.0, "kept": 1.0, "broken": 2.0}, "kept_back_bonds": {"to": "P", "length_Å": [2.509, 2.576], "ICOHP_eV": [-5.07, -4.08], "ICOBI": [0.967, 0.682]}}, {"atoms": "5 P, bonded to 1 H of the added atoms", "rise_Å": -0.24, "Bader_charge_e": [-0.85, -0.12], "change_of_Löwdin_charge_e": 0.21, "back_bonds_an_atom": {"before": 3.2, "kept": 3.0, "broken": 0.2}, "kept_back_bonds": {"to": "In", "length_Å": [2.534, 2.547], "ICOHP_eV": [-4.71, -4.47], "ICOBI": [0.884, 0.769]}}, {"atoms": "1 P, bonded to 2 H of the added atoms", "rise_Å": -0.21, "Bader_charge_e": [-0.82, 0.72], "change_of_Löwdin_charge_e": 0.45, "back_bonds_an_atom": {"before": 3.0, "kept": 2.0, "broken": 1.0}, "kept_back_bonds": {"to": "In", "length_Å": [2.538, 2.57], "ICOHP_eV": [-4.66, -4.36], "ICOBI": [0.889, 0.756]}}, {"atoms": "1 lifted P, bonded to 2 H of the added atoms", "rise_Å": 2.28, "Bader_charge_e": [-0.82, 0.77], "change_of_Löwdin_charge_e": 0.4, "back_bonds_an_atom": {"before": 3.0, "kept": 2.0, "broken": 1.0}, "kept_back_bonds": {"to": "In", "length_Å": [2.509, 2.582], "ICOHP_eV": [-5.07, -4.16], "ICOBI": [0.967, 0.702]}}], "broken_back_bonds_in_the_cell": 3}, "levels_eV": {"about": "The edges are the highest filled and lowest empty levels on the mesh, from the vacuum over the top face. The whole slab's are often states of its untreated back, so the upper half's take only levels with a third or more of their weight above about the starting slab's middle, and can jump by 1 eV or more as a level crosses that share. They are a thin slab's, which may be surface states, and aren't the bulk's ionisation energy or electron affinity.", "edges": {"r²SCAN+rVV10": {"before": {"whole_slab": [-5.41, -4.01], "upper_half": [-5.41, -4.01]}, "after": {"whole_slab": [-7.06, -5.47], "upper_half": [-7.34, -5.47]}}, "HSE06": {"before": {"whole_slab": [-5.6, -3.83], "upper_half": [-5.6, -3.83]}, "after": {"whole_slab": [-7.34, -5.37], "upper_half": [-7.64, -5.37]}}}, "rise_of_the_vacuum_level_over_the_held_atoms'_potential": {"r²SCAN+rVV10": 1.59, "RPBE": 1.63, "rev-vdW-DF2": 1.58, "HSE06": 1.69}}, "other_structures": {"others_that_r²SCAN+rVV10_relaxed_to_within_0.01_to_0.2_eV_a_cell": 2, "some_with_other_sites_or_bonds (which needn't be the next lowest)": [{"r²SCAN+rVV10_energy_above_this_one_eV_a_cell": 0.11, "added_atoms": "8 H bonded to 1 P; 6 Cl bonded to 1 In; 1 Cl bonded to 1 In, with at least one of those over 0.6 Å above it; 1 Cl bonded to 2 In; 1 Cl bonded to 2 In, with at least one of those over 0.6 Å above it; 1 H bonded to 1 P, with at least one of those over 0.6 Å above it. Broken bonds of the surface's own: 4."}, {"r²SCAN+rVV10_energy_above_this_one_eV_a_cell": 0.74, "added_atoms": "6 Cl bonded to 1 In; 6 H bonded to 1 P; 3 Cl bonded to 1 H; 3 H bonded to 1 Cl. Broken bonds of the surface's own: 0."}]}, "structure": {"about": "Relaxed in r²SCAN+rVV10, in Cartesian Å, and without its 36 deepest atoms.", "cell": [[12.486, 0.0, 0.0], [0.0, 11.772, 0.0], [0.0, 0.0, 28.0]], "added": ["Cl 7.08 9.77 15.47", "H 4.58 0.72 14.14", "Cl 9.39 1.00 14.04", "H 5.75 2.17 13.01", "Cl 4.03 4.25 12.39", "Cl 12.43 10.09 12.38", "Cl 12.45 4.18 12.32", "Cl 8.25 4.17 12.32", "Cl 3.92 9.62 12.18", "Cl 8.16 10.01 11.78", "H 10.44 2.34 11.70", "H 6.19 8.04 11.68", "H 1.96 8.00 11.65", "H 10.44 8.06 11.65", "H 2.01 2.26 11.63", "H 9.30 0.74 10.74", "Cl 6.50 1.30 10.01", "H 8.33 11.00 9.46"], "others": ["In 7.59 11.27 13.77", "P 5.48 0.79 13.06", "In 4.23 11.70 10.96", "In 0.01 11.69 10.66", "In 8.27 5.81 10.63", "In 4.11 5.81 10.61", "P 10.48 1.50 10.57", "P 2.12 1.36 10.55", "In 12.44 5.75 10.55", "P 6.20 7.24 10.52", "P 10.38 7.22 10.51", "P 2.01 7.22 10.48", "P 4.19 10.40 8.64", "In 2.13 8.88 8.53", "In 6.17 8.83 8.51", "P 0.01 10.30 8.51", "In 10.46 8.78 8.48", "P 4.13 4.39 8.48", "In 2.08 2.87 8.47", "P 8.33 4.44 8.46", "P 12.48 4.34 8.44", "In 10.37 2.94 8.43", "P 8.34 10.18 8.32", "In 6.24 3.04 8.27"]}, "run_times": ["r²SCAN+rVV10 relaxation of the starting surface in our DFT code, with other functionals' single points (60 atoms): 1,436 s on 16 vCPUs (AMD EPYC 9755).", "r²SCAN+rVV10 relaxations of a gas in our DFT code, with other functionals' single points, 4 runs (1 to 4 atoms): 104 to 690 s each on 8 vCPUs (AMD EPYC, Intel Xeon).", "relaxations with the treatment undone, on the learned potential PET-MAD-S (1.6): 30 s on 16 vCPUs (Intel Xeon 6975P-C).", "r²SCAN+rVV10 relaxations of the surfaces that products leave behind, in our DFT code, with other functionals' single points (59 atoms): 3,367 s on 16 vCPUs (AMD EPYC).", "HSE06 single points in our DFT code, from r²SCAN+rVV10's states (59 atoms): 3,872 s on 32 vCPUs (AMD EPYC 9755).", "basin hopping on the learned potentials PET-MAD-XS and PET-MAD-S (1.6), 3 runs (78 atoms): 1,810 to 2,484 s each on 16 vCPUs (AMD EPYC).", "random changes to structures, with no calculation, 2 runs: 5 to 6 s each on 4 vCPUs (AMD EPYC).", "relaxations with a learned potential, and not DFT, 5 runs (78 atoms): 1 to 29 s each on one shared H100.", "r²SCAN+rVV10 relaxations of a coverage's candidates in our DFT code, with other functionals' single points, 2 runs (78 atoms): 827 to 4,880 s each on 16 vCPUs (AMD EPYC).", "r²SCAN+rVV10 relaxations of the surfaces that products leave behind, in our DFT code, with other functionals' single points (74 atoms): 1,247 s on 32 vCPUs (AMD EPYC).", "HSE06 single points in our DFT code, from r²SCAN+rVV10's states (78 atoms): 138 s on one H100."]}